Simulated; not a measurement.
{"formula": "HoNiAl", "space_group": "P-62m", "property": "surface energy and work function", "of": {"face": "(1 0 -1 0)", "termination": "Ho, with Ni at 0.51 Å beneath it as cut"}, "method": {"name": "r²SCAN on a slab", "program": "our DFT code", "known_error": "In our r²SCAN tests, work functions were 0.2 eV too low on average and up to 0.7 (37 faces of 16 crystals), and five elements' mean surface energies within 21% of measurement; compounds' are untested."}, "notes": ["The slab has no spin, so any moment that Ni would take up at the face is left out.", "The surface stress is rough: in our test on one face of a metal, it went from 0.8 to 1.9 N/m with the mesh and the thickness.", "The cut breaks 15.2 Ho–Al (3.06 Å), 15.2 Ho–Ho (3.62 Å), 15.2 Ho–Ni (2.82 Å) and 7.6 Ni–Al (2.72 Å) bonds per nm², for the two new faces together.", "The slab is bare and stoichiometric. A learned potential (PET-OMat) chose its cut and starting positions, from which r²SCAN relaxed it. A reconstruction may have been missed, and no other thickness was tried.", "The remaining notes are on the crystal's structure and ground state.", "A real form can lie above another if it is made at high pressure or temperature. DFT can also misrank two forms, as r²SCAN puts rutile above anatase, and hcp Co above bcc.", "Ho is calculated as trivalent, with its 4f electrons held in the core, so their moment and levels are left out. Its PAW file is pslibrary's, regenerated with an added f projector that was set by agreement with VASP."], "caution": "The crystal's structure or ground state is in some doubt; see the notes after the results.", "structure": {"cell": {"a": 6.956, "c": 3.787}, "sites": [["Ho", "3f", 0.4181, 0, 0], ["Ni", "1a", 0, 0, 0], ["Ni", "2d", "1/3", "2/3", 0.5], ["Al", "3g", 0.7645, 0, 0.5]], "relaxed_in": "r²SCAN", "starting_structure": "a calculated one from the Materials Project", "slab": {"atoms": 27, "thickness_A": 18.1, "surface_cell": {"a": 3.79, "b": 6.96, "gamma": 90.0}}}, "values": {"surface_energy_J_per_m2": 1.69, "work_function_eV": 3.1, "tensile_surface_stress_averaged_over_directions_N_per_m": 0.6, "outer_atoms_move_out_from_slab_middle_A": {"Ho": -0.18}}, "ground_state": {"method": "r²SCAN", "program": "our DFT code", "energy_above_hull_meV_per_atom": 7, "magnetic_order_without_4f_moments": "none"}, "notes_on_the_results": {"notes": ["The remaining notes are on the crystal's structure and ground state.", "The crystal lies 7 meV per atom above another structure of this formula, one built by analogy with a form of HoNiGa, in space group Pnma."]}, "run_times": {"this_property": ["The learned potential PET-OMat, first guess at the structure, which DFT may not use (9 atoms): 10 s on 4 vCPUs (AMD EPYC).", "The learned potential PET-OMat, screening and relaxations of candidate slabs, 3 runs (at most 112 atoms): from 23 s (1 face) to 3.2 min (10 faces) on 16 vCPUs, summing to 4.2 min.", "Our DFT code, r²SCAN relaxation in a fixed cell (45 atoms, 25 k-points, cell with vacuum, 5 steps): 64 s on 16 vCPUs (AMD EPYC).", "Our DFT code, r²SCAN single point, 3 runs: from 57 s (9 atoms, 1,320 k-points) to 9.8 min (45 atoms, 49 k-points, cell with vacuum) on 4 vCPUs, summing to 13 min.", "Our DFT code, r²SCAN relaxation in a fixed cell, 2 runs (27 atoms, cell with vacuum): 25 s (36 k-points, 5 steps) and 54 s (60 k-points, 6 steps) on 16 vCPUs (AMD EPYC).", "Our DFT code, r²SCAN single point, 2 runs (27 atoms, cell with vacuum): 31 s (64 k-points) and 46 s (120 k-points) on 16 vCPUs (AMD EPYC).", "Our DFT code, r²SCAN single point (9 atoms, 1,152 k-points): 33 s on 4 vCPUs (AMD EPYC).", "Together these used 3.1 vCPU-hours.", "These runs were for 3 cuts of its faces together."]}}